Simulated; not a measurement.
{"formula": "La5V2O12", "space_group": "C2", "property": "magnetic ground state among collinear orders", "method": {"name": "r²SCAN+U (U = 1 eV on V)", "program": "dft", "known_error": "On oxides and halides with a U in our tests, it told rightly whether a magnet has a net moment or is an antiferromagnet in 158 of 184, missed measured ordered moments by 0.3 μB on average, and gave an order to 10 of 11 that really have none."}, "notes": ["The moments are spins alone, and a site's is that within a sphere whose radius is about 0.4 of its atom's shortest bond.", "A label such as V1 counts that element's sites, in the structure's order.", "A U can give moments to a compound with one d electron that really has none, as it does the metal SrVO₃, and VO₂, whose ions really pair.", "With a U, an order of the d orbitals can distort a crystal far more than it really does."], "caution": "Some of these results are doubtful; see the notes after them.", "structure": {"cell": {"a": 12.693, "b": 6.089, "c": 7.764, "beta": 107.44}, "sites": [["La", "2a", 0, 0, 0], ["La", "4c", 0.1879, 0.4974, 0.8554], ["La", "4c", 0.1917, 0.4995, 0.3353], ["V", "2b", 0, 0.2006, 0.5], ["V", "2b", 0, 0.7274, 0.5], ["O", "4c", 0.0013, 0.5022, 0.3333], ["O", "4c", 0.0015, 0.0182, 0.672], ["O", "4c", 0.1501, 0.2599, 0.5726], ["O", "4c", 0.1507, 0.7478, 0.573], ["O", "4c", 0.1552, 0.7502, 0.0808], ["O", "4c", 0.1557, 0.2483, 0.0816]], "relaxed_in": "r²SCAN+U (U = 1 eV on V)", "starting_structure": "a calculated one from the Alexandria database"}, "values": {"magnetic_order": "ferromagnetic", "kind_of_order_is_decided_in_this_method": false, "net_moment_μB_per_formula_unit": 1.0, "magnetisation_T": 0.041, "site_moments_μB": {"V1": 0.03, "V2": 0.76, "O4": -0.04}, "list_of_orders": [{"order": "spins opposed in none of the V2–V2 pairs at 6.09 Å, all at 7.04 Å and all at 7.76 Å", "energy_meV_per_magnetic_atom": -0.1}, {"order": "spins opposed in none of the V2–V2 pairs at 6.09 Å, none at 7.04 Å and all at 7.76 Å", "energy_meV_per_magnetic_atom": 0.0}, {"order": "parallel spins", "energy_meV_per_magnetic_atom": 0}, {"order": "spins opposed in none of the V2–V2 pairs at 6.09 Å, all at 7.04 Å and none at 7.76 Å", "energy_meV_per_magnetic_atom": 0.0}, {"order": "spins opposed in all of the V2–V2 pairs at 6.09 Å, half at 7.04 Å and all at 7.76 Å", "energy_meV_per_magnetic_atom": 0.4}]}, "ground_state": {"method": "r²SCAN+U", "program": "dft", "energy_above_hull_meV_per_atom": 26}, "notes_on_the_results": {"notes": ["By their coarse meshes of k-points, the list's energies can be several meV off.", "The lowest orders that were compared lie within 1 meV per magnetic atom of each other, so in this method the crystal would order only below about 10 K, if at all, unless other pairs of spins couple more strongly.", "The crystal's relaxation began in space group C2/m with 19 atoms in the primitive cell, and didn't keep that symmetry.", "The magnetic order is undecided, since the lowest states are too close to rank with confidence. One of them has opposed spins and no net moment, and the values are for another.", "No state is clearly lower than this one, of those found from seven collinear starts. The list's distances and energies, per magnetic atom, are from rougher runs with fewer k-points, on the structure relaxed from parallel spins. With the full k-points, and relaxed only where that promised a gain, the best other state lies 0.1 meV per magnetic atom lower. That is so slight that parallel spins are shown by convention. The gap depends on the order: in r²SCAN+U and on the same k-points, another state, with opposed spins and no net moment, has a gap that is 0.06 eV wider. The list leaves out further states, from +0.5 up. The atoms that count as magnetic here are half of the V.", "The electrons with a U may settle in several states, and this is the lowest that a search found in this cell. The orbitals with a U have less symmetry than the starting structure, and the atoms were free to follow."]}}